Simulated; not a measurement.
{"formula": "Bi2TeS2", "space_group": "R3m", "property": "point defect", "of": {"defect": "S on Te's site"}, "method": {"name": "r²SCAN+rVV10 supercell at one k-point, searched from several starting structures in PBEsol, corrected for its size, and set against HSE06's band edges", "program": "VASP 6.6.1, with our DFT code for the band edges and the permittivity, and pydefect 0.10.1 for the correction", "known_error": "This sort of defect wasn't checked systematically, but donors' levels deeper than 0.1 eV were 0.4 eV from measured ones on average, and anion vacancies' 0.6 eV; formation energies were 0.5 eV off for Schottky and Frenkel pairs, nearly all in halides, and a like calculation of neutral oxygen vacancies was 0.8 eV off."}, "notes": ["Charges from +2 to −2 were calculated, in a supercell of 50 atoms whose images lie 10.9 Å apart. There, at one mean-value k-point, away from Γ, VASP relaxed 17 defect structures with PBEsol, and then, with r²SCAN+rVV10, the best at each charge that the defect held. A relaxation stops, often at its first step in the second functional, once it is predicted to gain under 4 meV more in the first or 8 meV in the second, and that gain is counted. One that runs out of steps may have up to 50 meV left. The size correction (after Kumagai and Oba) uses a static permittivity of 14 to 89 by axis.", "An electron that might trap itself beside it wasn't sought. Only the nearest neighbours are listed, so longer bonds may be left out.", "The remaining notes are on the crystal's structure and ground state.", "The ground state's two gaps alone don't show whether spin–orbit coupling has inverted the bands.", "Without spin–orbit coupling, the gap in r²SCAN+rVV10 of a compound of Pb, Bi or Po can be far wider than the real one, as it is in PbTe and Bi₂Te₃.", "With spin–orbit coupling a gap in r²SCAN+rVV10 is usually too narrow, unless the bands are inverted, so it needn't be nearer the real one than the gap without."], "structure": {"cell": {"a": 4.135, "c": 29.173}, "sites": [["Bi", "3a", 0, 0, 0], ["Bi", "3a", 0, 0, 0.2097], ["Te", "3a", 0, 0, 0.3957], ["S", "3a", 0, 0, 0.6035], ["S", "3a", 0, 0, 0.829]], "relaxed_in": "r²SCAN+rVV10", "starting_structure": "a calculated one, made by putting other elements into a structure from the Materials Project or the Crystallography Open Database and relaxing it with the learned potential PET-OMat"}, "values": {"host_band_gap_eV": 1.16, "stable_charges": [0], "transition_levels": [], "formation_energy_with_fermi_level_at_valence_band_top_eV": {"+2": 0.13, "0": 0.07}, "formation_energy_with_fermi_level_in_mid_gap_eV": 0.07, "growth_for_these_energies": {"favours_the_defect": "most", "chemical_potentials_from_elements_at_0_K_eV": {"S": -0.29, "Te": 0.0}, "in_equilibrium_with": ["the phases into which the crystal would decompose, in its place", "solid Bi₂S₃ from the Materials Project", "solid Bi₂Te₂S from the Materials Project"]}}, "ground_state": {"method": "r²SCAN+rVV10", "program": "our DFT code", "energy_above_hull_meV_per_atom": 21, "magnetic_order": "none"}, "notes_on_the_results": {"notes": ["Aligned by the mean electrostatic potential, HSE06's valence-band top lies 0.18 eV below r²SCAN+rVV10's, and its conduction-band bottom 0.06 eV above r²SCAN+rVV10's, whose gap is 0.92 eV with the supercell's settings. These values leave out spin–orbit coupling, which narrows the ground state's gap by 0.73 eV. Unless it is said below, a deep level stays put while those edges move, so its depth changes by that edge's shift.", "The defect is neutral at every Fermi level, with no level in the gap. No positive state was found to be stable in the gap (though the crossing (+2/0) lies only 0.03 eV inside the valence band).", "At a charge of 0, it has 3 Bi at 2.71 Å, where Te had 3 Bi at 3.00 Å, and lies 0.5 Å off the site.", "At a charge of +2 it or the atoms near it can rearrange, but the best such structure that was found misses being stable by 0.06 eV where it comes nearest: it has 3 Bi at 2.66 to 2.72 Å, where Te had 3 Bi at 3.00 Å, and lies 0.5 Å off the site, and 2 S atoms have moved 1.1 to 1.2 Å towards the defect's site, and two S have formed a bond of 2.08 Å.", "These energies put the crystal 21 meV per atom above its competing phases of other formulas, which is within the functional's error, so it is taken as level with them, which narrows the chemical potentials' range or fixes them."]}, "run_times": {"this_property": ["Our DFT code, r²SCAN single point, 2 runs (5 atoms): 4 s (100 k-points) and 9 s (338 k-points) on 4 vCPUs.", "Our DFT code, r²SCAN single point with band energies, 3 runs (5 atoms): from 5 s (200 k-points, bands at 7 k-points) to 20 s (200 k-points, bands at 104 k-points) on 4 vCPUs (Intel Xeon), summing to 31 s.", "Our DFT code, HSE06 single point with band energies (5 atoms, 121 k-points, bands at 4 k-points): 70 s on 16 vCPUs (Intel Xeon).", "Our DFT code, r²SCAN DFPT Γ-point phonons, permittivity and Born charges with their ground state (5 atoms, 200 k-points, 675-point k-mesh for the density and further k-points of its own for the field's response): 1.7 min on 4 vCPUs (AMD EPYC).", "pydefect, finite-size charge corrections, 14 runs: 2 to 3 s each on 4 vCPUs (AMD EPYC), summing to 30 s.", "Its runs, timed or not, include those on the perfect crystal, and any on an element, but not those behind its hull of competing phases."]}}